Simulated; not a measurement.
{"formula": "NaPuAs2O7", "space_group": "P1", "property": "altermagnetism and spin splitting", "method": {"name": "r²SCAN+U (U = 1 eV on Pu)", "program": "dft", "known_error": "Its classing of a given order agreed with a second analysis for all 137 antiferromagnets in our tests, so it is as sure as the calculated order and structure."}, "notes": ["In the calculated order, spins are opposed in all of the Pu–Pu pairs at 5.26 Å and in none at 5.62 Å. The real crystal's pattern can be another.", "The values leave out spin–orbit coupling.", "The remaining notes are on the crystal's structure and ground state.", "The moments on plutonium are the spins alone, without the orbital moment, which opposes the spin and is usually as large or larger. The real moments on plutonium, and their order, may be quite different, or they may vanish.", "With spin–orbit coupling a gap in r²SCAN+U is usually too narrow, so it needn't be nearer the real one than the gap without.", "r²SCAN+U can choose the wrong magnetic order, or give one to a crystal that really has none."], "structure": {"cell": {"a": 5.256, "b": 5.625, "c": 5.844, "alpha": 83.06, "beta": 83.19, "gamma": 89.12}, "sites": [["Na", "1a", 0, 0, 0], ["Pu", "1a", 0.0279, 0.5894, 0.5883], ["As", "1a", 0.4621, 0.4822, 0.0199], ["As", "1a", 0.611, 0.1021, 0.434], ["O", "1a", 0.1826, 0.8427, 0.6767], ["O", "1a", 0.2568, 0.3636, 0.8623], ["O", "1a", 0.3073, 0.6083, 0.241], ["O", "1a", 0.6358, 0.2334, 0.1265], ["O", "1a", 0.6872, 0.6622, 0.8654], ["O", "1a", 0.8048, 0.8703, 0.3691], ["O", "1a", 0.8627, 0.3033, 0.5172]], "relaxed_in": "r²SCAN+U (U = 1 eV on Pu)", "starting_structure": "a calculated one from the Alexandria database"}, "values": {"is_altermagnet": false, "largest_spin_moment_within_a_sphere_μB": 2.54}, "ground_state": {"method": "r²SCAN+U", "program": "dft", "energy_above_hull_meV_per_atom": 126, "magnetic_order": "antiferromagnetic"}, "notes_on_the_results": {"notes": ["It isn't an altermagnet, since a translation takes one spin's atoms to the other's, which makes the two spins' bands the same at every k-point. None of the orders that were searched is one."]}}